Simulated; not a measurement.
{"formula": "Cs2P2S6", "space_group": "Immm", "property": "large polarons", "method": {"name": "r²SCAN+rVV10, by Fröhlich's model and Feynman's solution of it, from the band masses, the Born charges and the vibrations at Γ, with the response to a field in r²SCAN", "program": "dft", "known_error": "In our tests on six simple semiconductors and halides, the electrons' coupling lay within 20% of the value that follows from measurements in five (listed by Devreese, arXiv:cond-mat/0004497) and was half of it in CuCl (whose measured phonon we took from memory), and holes, edges of d or f bands and compounds of Pb, Bi or Po weren't tested."}, "notes": ["Masses are in electron masses, at the polar phonons' energy from each band edge, and α is the Fröhlich coupling. The model leaves out short-range forces, which can trap a carrier whatever its α.", "Here k is in the reciprocal vectors of the cell that is given.", "The remaining notes are on the crystal's structure and ground state.", "The gap in r²SCAN+rVV10 is typically 20 to 30% too narrow, by our tests."], "structure": {"cell": {"a": 7.136, "b": 8.711, "c": 9.458}, "sites": [["Cs", "4g", 0, 0.2655, 0], ["P", "4i", 0, 0, 0.3429], ["S", "4h", 0, 0.1791, 0.5], ["S", "8m", 0.2377, 0, 0.2361]], "relaxed_in": "r²SCAN+rVV10", "starting_structure": "a calculated one from the Materials Project"}, "values": {"electron_frohlich_coupling": 2.64, "electron_polaron_binding_meV": 57, "electron_polaron_mass_m_e": 1.9, "hole_frohlich_coupling": 3.34, "hole_polaron_binding_meV": 72, "hole_polaron_mass_m_e": 3.5, "mean_longitudinal_polar_phonon_meV": 22}, "ground_state": {"method": "r²SCAN+rVV10", "program": "dft", "energy_above_hull_meV_per_atom": 0, "magnetic_order": "none"}, "notes_on_the_results": {"notes": ["ε∞ is 3.64 and ε₀ is 5.35, and 1/ε∞ − 1/ε₀, as a mean over directions, is 0.0880. The longitudinal polar modes that screen most lie between 10 and 82 meV. One mean stands for them only roughly.", "Electrons, at the zone-boundary point k = (0, 0.5, 0.5): the conductivity mass is 0.98, and α uses ⟨√m⟩² = 1.1. Summed over the polar modes, α is 2.64, and with a mean phonon of 21 meV the length √(ħ/2mω) is 12.8 Å. The polaron is bound by 56.7 meV, and its mass is 1.9. With the band's anisotropy, the coupling adds to the polaron's mass, to first order, as α = 3.25 would in a round band. By direction and band, the masses run from about 0.51 to 7.1 or more, so one mass stands for them only roughly.", "Holes, at a point near k = (0, 0, 0.32): the conductivity mass is 1.5, and α uses ⟨√m⟩² = 1.8. Summed over the polar modes, α is 3.34, and with a mean phonon of 21 meV the length √(ħ/2mω) is 10.3 Å. The polaron is bound by 72.1 meV, and its mass is 3.5. With the band's anisotropy, the coupling adds to the polaron's mass, to first order, as α = 4.04 would in a round band. By direction and band, the masses run from about 0.76 to 8.6 or more, so one mass stands for them only roughly. At the zone-boundary point k = (0, 0.5, 0.5) the valence bands are within 0.03 eV of this edge, which a parabola with that conductivity mass wouldn't be, so the holes' values are rough.", "Each band within 0.12 eV of an edge is calculated out to 0.4 Å⁻¹ from it, and interpolated smoothly between the calculated directions. The conductivity mass is from the carriers' mean squared speed in those bands, by Boltzmann's weights. Their kT is set to two fifths of the phonons' energy, so that a parabolic band's current would be carried at that energy.", "For the coupling and the range of masses, a band is taken as a parabola in each direction, which understates α and the polaron's mass where it flattens further out. Where it doesn't reach the phonons' energy, the parabola is fitted where it comes nearest to that, and is rough. In the coupling, a split-off band counts by its Boltzmann factor at 300 K, or is left out if it's over 0.04 eV away and flat in some direction. A polaron's mass is the conductivity mass times the factor that Feynman's whole solution gives for the ellipsoid that best fits its band."]}, "run_times": {"this_property": ["r²SCAN+rVV10 finite-difference Γ-point phonons with their ground state (10 atoms, 45 k-points): 26 s on 16 vCPUs (AMD EPYC).", "r²SCAN DFPT permittivity and Born charges with their ground state (10 atoms, 45 k-points, further k-points of its own for the field's response): 18 s on 16 vCPUs (AMD EPYC).", "r²SCAN+rVV10 single point with band energies, 2 runs (10 atoms, 32 k-points, bands at 105 k-points): 6 to 13 s each on 16 vCPUs.", "Together these used 17 vCPU-minutes."]}}